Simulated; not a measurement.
{"formula": "Ti3SnC", "space_group": "Cmcm", "property": "pair of antisites", "of": {"defect": "Sn and Ti on each other's sites", "charge": 0}, "method": {"name": "r²SCAN supercell, relaxed in a fixed cell", "program": "dft", "known_error": "It wasn't checked against measurement; in our tests larger cells changed it by up to 0.52 eV, and may change it by more where the two atoms aren't neighbours or leave their sites."}, "notes": ["Two nearby atoms of unlike elements, from among Sn and Ti, were exchanged in a supercell of 60 atoms that repeats every 9.5 Å, and all atoms were relaxed in the fixed cell.", "An element's sites are numbered in the order in which the structure lists them.", "The values leave out spin–orbit coupling."], "structure": {"cell": {"a": 3.175, "b": 11.408, "c": 8.516}, "sites": [["Ti", "4c", 0, 0.0304, 0.25], ["Ti", "8f", 0, 0.3823, 0.0391], ["Sn", "4c", 0, 0.7448, 0.25], ["C", "4a", 0, 0, 0]], "relaxed_in": "r²SCAN", "starting_structure": "a calculated one from the Alexandria database"}, "values": {"energy_to_exchange_two_nearby_atoms_eV": 4.03}, "ground_state": {"method": "r²SCAN", "program": "dft", "energy_above_hull_meV_per_atom": 0, "magnetic_order": "none"}, "notes_on_the_results": {"notes": ["The cheapest pair is Sn–Ti1 (2.92 Å), whose exchange takes 4.03 eV.", "The mean distance to the atoms that were nearest to each site goes from 2.94 to 2.88 Å with Ti on Sn's site (3 Sn and 7 Ti, which end at 2.80 to 3.07 Å) and from 2.16 to 2.33 Å with Sn on Ti1's site (2 C).", "A learned potential (PET-OMat) gave DFT its first guesses, and found no other low minimum by pushing the atoms around this pair, leaving aside any in which it goes back. Also relaxed: Sn–Ti1 (3.26 Å), 0.12 eV higher; Sn–Ti2 (2.86 Å), 0.38 eV higher. Part of that comparison is only on the relaxation's coarser k-points."]}, "run_times": {"this_property": ["The learned potential PET-OMat, relaxations of a supercell with an antisite pair (60 atoms, 3 defect positions): 25 s on 16 vCPUs (Intel Xeon).", "r²SCAN relaxation in a fixed cell, 4 runs (60 atoms, 3×3×3 k-mesh, 5 steps): 27 to 79 s each on 16 vCPUs, summing to 3.0 min.", "r²SCAN single point, 9 runs: from 8 s (10 atoms, 864 k-points) to 2.9 min (60 atoms, 144 k-points) on 16 vCPUs, summing to 17 min.", "r²SCAN single point (10 atoms, 162 k-points): 11 s on 4 vCPUs (Intel Xeon).", "Together these used 5.6 vCPU-hours.", "Its runs, timed or not, include those on the perfect crystal."]}}